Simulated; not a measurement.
{"subject": "SnO₂ with V on 4.17% of the Sn sites (1.1×10²¹ cm⁻³)", "series": ["Dopants on 4.17% of the Sn sites of SnO₂ (1.1×10²¹ cm⁻³)", "V on Sn in SnO₂"], "host": {"name": "SnO₂", "space_group": "P4_2/mnm", "conventional_vectors_ang": {"a": [4.759, 0.0, 0.0], "b": [0.0, 4.759, 0.0], "c": [0.0, 0.0, 3.201]}, "about": "Its lattice was relaxed beforehand in our DFT code, with r²SCAN.", "conduction_edge_at": "Γ", "valence_edge_at": "Γ"}, "cell": {"about": "One neutral dopant in a periodic cell with the undoped lattice, so the dopants form an ordered array, all of them substitutional, with no pairs, clusters or compensating defects. It doesn't show whether so much can be dissolved, or how much of it would be active in a real sample. In particular, one neutral dopant can't form a negative DX centre by taking another's electron.", "formula": "Sn23O48V", "nearest_dopants_apart_ang": 9.5, "vectors_ang": [[0.0, 9.519, 0.0], [-9.519, 0.0, 0.0], [4.759, 4.759, 9.603]]}, "structure": {"method": "r²SCAN in VASP 6.6.1 (our patched build), on a k-mesh of 3×3×3, through Γ, with our own optimiser. PBEsol first relaxed 6 starts with no symmetry in a cell of 72 atoms: the dopant on its site, with its neighbours moved out or in, with a bond broken in either of two ways, and shaken. r²SCAN then relaxed the lowest few there, each with the symmetry that it nearly had, and the best once more with no symmetry and a bond stretched. A form with less symmetry is taken only if it's lower by about 0.03 eV. In r²SCAN, a dopant whose valence differs from the replaced atom's began with a moment, and unless one is given lost it, or was lower without it. A hybrid's own relaxation, which wasn't run, might trap a carrier that this leaves free.", "site": "Sn site, beside 6 O", "point_group": "mmm", "keeps_the_site's_symmetry": true, "dopant's_move_ang": 0.0, "bonds_ang": ["O 1.951", "O 1.951", "O 1.972", "O 1.972", "O 1.972", "O 1.972"], "moment_bohr_magnetons": 1.0, "the_replaced_atom's_bonds_ang": ["O 2.058", "O 2.058", "O 2.067", "O 2.067", "O 2.067", "O 2.067"], "atoms_near_the_dopant_ang": ["V 0.000 0.000 0.000", "O 1.380 1.380 0.000", "O -1.380 -1.380 0.000", "O -0.894 0.894 1.513", "O -0.894 0.894 -1.513", "O 0.894 -0.894 1.513", "O 0.894 -0.894 -1.513", "Sn 0.000 0.000 -3.164", "Sn 0.000 0.000 3.164", "O -3.325 1.468 0.000", "O -1.468 3.325 0.000", "O 1.468 -3.325 0.000", "O 3.325 -1.468 0.000", "Sn 2.356 2.356 1.593", "Sn 2.356 2.356 -1.593", "Sn -2.356 -2.356 1.593", "Sn -2.356 -2.356 -1.593", "Sn -2.363 2.363 1.589", "Sn -2.363 2.363 -1.589", "Sn 2.363 -2.363 1.589", "Sn 2.363 -2.363 -1.589", "O 1.450 1.450 -3.200", "O -1.450 -1.450 3.200", "O -1.450 -1.450 -3.200", "O 1.450 1.450 3.200"]}, "lattice_strain": {"method": "r²SCAN in VASP 6.6.1 (our patched build): the doped cell's stress, less the undoped cell's and corrected for the plane waves' cutoff and the forces left on its atoms, over the host's stiffness. This is the strain that would free the cell, to first order, averaged over the dopant's orientations. It includes the free carriers' own effect. The bands below are at the undoped lattice, and the gap's further change is the undoped host's under this strain, in r²SCAN.", "known_error": "Against measured lattices, for 17 dopants in Si, Ge, diamond, GaAs, GaSb and two oxides, the median error in the strain over the dopants' density was 0.25 Å³, or 9%, with every sign right, which passed our check. In those oxides, Nb's in SrTiO₃ was 1% too large, and Sn's in In₂O₃ 37% too small. It has no layered host.", "mean_linear_strain_percent": -0.261, "by_axis_percent": {"across c": -0.275, "along c": -0.234}, "linear_strain_over_the_dopants'_density_ang3": -2.27, "gap's_further_change_eV": 0.09}, "bands": {"method": "Each method is a self-consistent run in VASP 6.6.1 (our patched build) on the structure above, with a Gaussian smearing of 0.08 eV and no spin–orbit coupling. Our own script unfolds its orbitals by projecting them on the host's Bloch states. A doped cell's band edge is where most of the weight of the host's edge state has gone, so the dopant's own states may lie in the gap beyond it. Where the dopant splits degenerate states, an edge or valley is the mean of those that fold onto one k-point of the cell. Changes are from the same cell with no dopant, and an edge's own shift is against the mean potential at the cores of the host's atoms beyond the dopant's neighbours. A share on an atom is that of the weight within all the atoms' spheres. Carriers count as free where over half of their orbital (or 35%, if that gives a whole number of them) lies on the host's few states nearest the edge, or nearly all on its nearest dozen, and the edge itself holds some. Two filled orbitals that share one such state evenly count as one. The plane waves reach 430 eV, with the PAW files O_GW, Sn_d and V_sv. The array folds host states near the conduction edge onto each other, and the dopant's self-consistent potential mixes them. The scattering potential is the root-mean-square matrix element between those that first become nearly level, about 1.50 eV from the edge and 0.65 Å⁻¹ apart, times the cell's volume. Where a second band is nearly level at the same wavevector, the mean includes the element with it too, which may be zero by symmetry. In the Born approximation the rate of scattering between them goes as its square. It isn't a mobility, and says nothing of scattering between other states. It's left out where the dopant mixes them strongly with further levels. Levels are from the doped cell's valence edge, and their ranges are over the k-points that were run. The dopant's own are the states with over a quarter of their weight on it, within the energies that were looked at.", "known_error": "Which of a dopant's carriers are bound, and its own levels, weren't checked against measurements, and one dopant in a cell can't be a mixture of charge states. Mo on 6.25% of In₂O₃'s In sites has no free electrons here in HSE06, though measured Mo-doped films have 2 to 5×10²⁰ cm⁻³. In our tests on F in ZnO and Al in Si, a cutoff of 620 eV with finer grids moved the meta-GGAs' change of gap, Fermi level and mass by at most 1%. For Al in 54 atoms of Si, a finer k-mesh moved HSE06's by 3%, 1% and under 1%. The array's shape matters. For 147 dopants in two shapes of cell, scaled to one concentration, r²SCAN's change of gap differed by a median of 0.012 eV (28% of it), and for one in ten by over 0.04 eV, or more than its own size. ", "HSE06, a screened hybrid": {"k_mesh": "2×2×2, shifted off Γ", "spin": "It was started with a moment, and the array's moments are all parallel. An edge's level is the two spins' mean.", "outcome": "It gives no free carriers.", "moment_bohr_magnetons": {"cell": 1.0, "in_the_dopant's_sphere": 1.01, "in_its_neighbours'": -0.1}, "undoped_gap_eV": 2.828, "gap_change_eV": 0.072, "conduction_edge": {"shift_eV": 0.129, "weight_kept_percent": 97, "on_the_dopant_percent": 0.7, "minority_spin_over_majority_eV": 0.003}, "valence_edge": {"shift_eV": 0.056, "weight_kept_percent": 97, "on_the_dopant_percent": 0.0, "minority_spin_over_majority_eV": -0.017}, "gap_between_the_cell's_filled_and_empty_bands_at_the_k_points_run_eV": 2.828, "conduction_band_at_the_level_that_one_electron_for_each_dopant_would_reach": {"slope_over_the_undoped_band's": 0.9, "with_only_the_seven_nearest_put_down_to_the_array": 0.9, "with_the_array's_own_slowing": 0.88, "weight_kept_percent": 87, "on_the_dopant_percent": 4.3, "mostly_in_its_shell": "d", "on_the_replaced_atom_when_undoped_percent": 2.3}, "scattering_potential_for_electrons_eV_ang3": 56.0, "dopant's_own_levels": [{"shell": "d", "lies": "in the gap", "spin": "majority", "mean_eV": 0.05, "range_eV": [0.04, 0.06], "filled_percent": 100, "on_the_dopant_percent": 68}, {"shell": "d", "lies": "in the conduction band", "spin": "majority", "mean_eV": 3.67, "range_eV": [3.54, 3.8], "filled_percent": 0, "on_the_dopant_percent": 83}, {"shell": "d", "lies": "in the conduction band", "spin": "minority", "mean_eV": 4.35, "range_eV": [4.2, 4.47], "filled_percent": 0, "on_the_dopant_percent": 85}, {"shell": "d", "lies": "in the conduction band", "spin": "minority", "mean_eV": 5.0, "range_eV": [4.78, 5.09], "filled_percent": 0, "on_the_dopant_percent": 62}, {"shell": "d", "lies": "in the conduction band", "spin": "majority", "mean_eV": 5.28, "range_eV": [5.17, 5.33], "filled_percent": 0, "on_the_dopant_percent": 40}, {"shell": "d", "lies": "in the conduction band", "spin": "minority", "mean_eV": 5.77, "range_eV": [5.75, 5.85], "filled_percent": 0, "on_the_dopant_percent": 38}, {"shell": "d", "lies": "in the conduction band", "spin": "majority", "mean_eV": 5.98, "range_eV": [5.73, 6.07], "filled_percent": 0, "on_the_dopant_percent": 49}], "energies_looked_at_eV": [-1.2, 6.4], "notes": ["The cell's own gap is narrower than that between these edges, since other states lie between them."]}, "r²SCAN, a meta-GGA": {"k_mesh": "4×4×4, shifted off Γ", "spin": "It was started with a moment, and the array's moments are all parallel. An edge's level is the two spins' mean.", "outcome": "It gives no free carriers.", "moment_bohr_magnetons": {"cell": 1.0, "in_the_dopant's_sphere": 1.01, "in_its_neighbours'": -0.12}, "undoped_gap_eV": 1.787, "gap_change_eV": 0.087, "conduction_edge": {"shift_eV": 0.128, "weight_kept_percent": 96, "on_the_dopant_percent": 0.9, "minority_spin_over_majority_eV": 0.003}, "valence_edge": {"shift_eV": 0.041, "weight_kept_percent": 98, "on_the_dopant_percent": 0.0, "minority_spin_over_majority_eV": -0.013}, "gap_between_the_cell's_filled_and_empty_bands_at_the_k_points_run_eV": 1.011, "conduction_band_at_the_level_that_one_electron_for_each_dopant_would_reach": {"slope_over_the_undoped_band's": 0.89, "with_only_the_seven_nearest_put_down_to_the_array": 0.89, "with_the_array's_own_slowing": 0.88, "weight_kept_percent": 93, "on_the_dopant_percent": 2.0, "mostly_in_its_shell": "d", "on_the_replaced_atom_when_undoped_percent": 2.2}, "scattering_potential_for_electrons_eV_ang3": 49.0, "impurity_bands_in_the_gap": [{"spin": "majority", "mean_eV": 0.86, "range_eV": [0.85, 0.86], "filled_percent": 100, "on_the_dopant_percent": 82, "on_its_neighbours_percent": 6, "can_hold_electrons": 1}], "dopant's_own_levels": [{"shell": "d", "lies": "in the gap", "spin": "majority", "mean_eV": 0.86, "range_eV": [0.85, 0.86], "filled_percent": 100, "on_the_dopant_percent": 82}, {"shell": "d", "lies": "in the conduction band", "spin": "majority", "mean_eV": 2.28, "range_eV": [2.14, 2.41], "filled_percent": 0, "on_the_dopant_percent": 82}, {"shell": "d", "lies": "in the conduction band", "spin": "minority", "mean_eV": 3.01, "range_eV": [2.89, 3.17], "filled_percent": 0, "on_the_dopant_percent": 82}, {"shell": "d", "lies": "in the conduction band", "spin": "minority", "mean_eV": 3.71, "range_eV": [3.52, 4.03], "filled_percent": 0, "on_the_dopant_percent": 71}, {"shell": "d", "lies": "in the conduction band", "spin": "majority", "mean_eV": 3.99, "range_eV": [3.71, 4.14], "filled_percent": 0, "on_the_dopant_percent": 47}, {"shell": "d", "lies": "in the conduction band", "spin": "majority", "mean_eV": 4.87, "range_eV": [4.49, 5.31], "filled_percent": 0, "on_the_dopant_percent": 47}, {"shell": "d", "lies": "in the conduction band", "spin": "minority", "mean_eV": 4.92, "range_eV": [4.45, 5.39], "filled_percent": 0, "on_the_dopant_percent": 42}], "energies_looked_at_eV": [-1.2, 5.4], "notes": ["The cell's own gap is narrower than that between these edges, since other states lie between them."]}, "TASK, a meta-GGA made for band gaps": {"k_mesh": "4×4×4, shifted off Γ", "spin": "It was started with a moment, and the array's moments are all parallel. An edge's level is the two spins' mean.", "outcome": "It gives no free carriers.", "moment_bohr_magnetons": {"cell": 1.0, "in_the_dopant's_sphere": 1.12, "in_its_neighbours'": -0.22}, "undoped_gap_eV": 2.653, "gap_change_eV": 0.077, "conduction_edge": {"shift_eV": 0.123, "weight_kept_percent": 96, "on_the_dopant_percent": 0.7, "minority_spin_over_majority_eV": 0.008}, "valence_edge": {"shift_eV": 0.046, "weight_kept_percent": 98, "on_the_dopant_percent": 0.0, "minority_spin_over_majority_eV": -0.024}, "gap_between_the_cell's_filled_and_empty_bands_at_the_k_points_run_eV": 1.094, "conduction_band_at_the_level_that_one_electron_for_each_dopant_would_reach": {"slope_over_the_undoped_band's": 0.83, "with_only_the_seven_nearest_put_down_to_the_array": 0.83, "with_the_array's_own_slowing": 0.8, "weight_kept_percent": 86, "on_the_dopant_percent": 5.1, "mostly_in_its_shell": "d", "on_the_replaced_atom_when_undoped_percent": 2.3}, "impurity_bands_in_the_gap": [{"spin": "majority", "mean_eV": 1.2, "range_eV": [1.19, 1.2], "filled_percent": 100, "on_the_dopant_percent": 84, "on_its_neighbours_percent": 6, "can_hold_electrons": 1}, {"spin": "majority", "mean_eV": 2.38, "range_eV": [2.3, 2.45], "filled_percent": 0, "on_the_dopant_percent": 83, "on_its_neighbours_percent": 13, "can_hold_electrons": 2}], "dopant's_own_levels": [{"shell": "d", "lies": "in the gap", "spin": "majority", "mean_eV": 1.2, "range_eV": [1.19, 1.2], "filled_percent": 100, "on_the_dopant_percent": 84}, {"shell": "d", "lies": "in the gap", "spin": "majority", "mean_eV": 2.38, "range_eV": [2.3, 2.45], "filled_percent": 0, "on_the_dopant_percent": 83}, {"shell": "d", "lies": "in the conduction band", "spin": "minority", "mean_eV": 3.54, "range_eV": [3.38, 3.67], "filled_percent": 0, "on_the_dopant_percent": 84}, {"shell": "d", "lies": "in the conduction band", "spin": "minority", "mean_eV": 4.18, "range_eV": [3.99, 4.36], "filled_percent": 0, "on_the_dopant_percent": 72}, {"shell": "d", "lies": "in the conduction band", "spin": "majority", "mean_eV": 4.57, "range_eV": [4.1, 5.03], "filled_percent": 0, "on_the_dopant_percent": 57}, {"shell": "d", "lies": "in the conduction band", "spin": "minority", "mean_eV": 5.43, "range_eV": [4.92, 6.08], "filled_percent": 0, "on_the_dopant_percent": 46}], "energies_looked_at_eV": [-1.2, 6.2], "notes": ["The cell's own gap is narrower than that between these edges, since other states lie between them."]}, "LAK, a meta-GGA made for gaps and bonding": {"k_mesh": "4×4×4, shifted off Γ", "spin": "It was started with a moment, and the array's moments are all parallel. An edge's level is the two spins' mean.", "outcome": "It gives no free carriers.", "moment_bohr_magnetons": {"cell": 1.0, "in_the_dopant's_sphere": 1.02, "in_its_neighbours'": -0.11}, "undoped_gap_eV": 2.197, "gap_change_eV": 0.073, "conduction_edge": {"shift_eV": 0.118, "weight_kept_percent": 97, "on_the_dopant_percent": 0.8, "minority_spin_over_majority_eV": 0.002}, "valence_edge": {"shift_eV": 0.046, "weight_kept_percent": 98, "on_the_dopant_percent": 0.0, "minority_spin_over_majority_eV": -0.013}, "gap_between_the_cell's_filled_and_empty_bands_at_the_k_points_run_eV": 1.463, "conduction_band_at_the_level_that_one_electron_for_each_dopant_would_reach": {"slope_over_the_undoped_band's": 0.88, "with_only_the_seven_nearest_put_down_to_the_array": 0.88, "with_the_array's_own_slowing": 0.86, "weight_kept_percent": 91, "on_the_dopant_percent": 2.8, "mostly_in_its_shell": "d", "on_the_replaced_atom_when_undoped_percent": 2.3}, "scattering_potential_for_electrons_eV_ang3": 42.0, "impurity_bands_in_the_gap": [{"spin": "majority", "mean_eV": 0.78, "range_eV": [0.78, 0.79], "filled_percent": 100, "on_the_dopant_percent": 82, "on_its_neighbours_percent": 7, "can_hold_electrons": 1}], "dopant's_own_levels": [{"shell": "d", "lies": "in the gap", "spin": "majority", "mean_eV": 0.78, "range_eV": [0.78, 0.79], "filled_percent": 100, "on_the_dopant_percent": 82}, {"shell": "d", "lies": "in the conduction band", "spin": "majority", "mean_eV": 2.39, "range_eV": [2.25, 2.51], "filled_percent": 0, "on_the_dopant_percent": 83}, {"shell": "d", "lies": "in the conduction band", "spin": "minority", "mean_eV": 3.21, "range_eV": [3.09, 3.31], "filled_percent": 0, "on_the_dopant_percent": 85}, {"shell": "d", "lies": "in the conduction band", "spin": "minority", "mean_eV": 3.85, "range_eV": [3.74, 3.96], "filled_percent": 0, "on_the_dopant_percent": 72}, {"shell": "d", "lies": "in the conduction band", "spin": "majority", "mean_eV": 4.13, "range_eV": [3.83, 4.35], "filled_percent": 0, "on_the_dopant_percent": 53}, {"shell": "d", "lies": "in the conduction band", "spin": "majority", "mean_eV": 5.06, "range_eV": [4.86, 5.44], "filled_percent": 0, "on_the_dopant_percent": 53}, {"shell": "d", "lies": "in the conduction band", "spin": "minority", "mean_eV": 5.15, "range_eV": [4.62, 5.73], "filled_percent": 0, "on_the_dopant_percent": 42}], "energies_looked_at_eV": [-1.2, 5.8], "notes": ["The cell's own gap is narrower than that between these edges, since other states lie between them."]}, "agreement": "The methods agree on the number of free carriers. At the undoped lattice the gap widens in HSE06, r²SCAN, TASK and LAK."}, "run_times": ["PBEsol relaxation of a doped cell in VASP, 6 runs (72 atoms): 303 to 1,063 s each on 16 vCPUs (AMD EPYC, Intel Xeon).", "r²SCAN relaxation of a doped cell in VASP, 3 runs (72 atoms): 1,870 to 5,312 s each on 32 vCPUs (AMD EPYC, Intel Xeon).", "r²SCAN stress of the doped cell in VASP (72 atoms): 2,884 s on 32 vCPUs (Intel Xeon).", "r²SCAN stress of the undoped cell in VASP (72 atoms): 1,057 s on 32 vCPUs (AMD EPYC).", "r²SCAN bands of the doped cell in VASP (72 atoms): 1,684 s on 32 vCPUs (Intel Xeon).", "r²SCAN bands of the undoped cell in VASP (72 atoms): 1,164 s on 32 vCPUs (AMD EPYC).", "TASK bands of the doped cell in VASP (72 atoms): 1,726 s on 32 vCPUs (Intel Xeon).", "TASK bands of the undoped cell in VASP (72 atoms): 666 s on 32 vCPUs (AMD EPYC).", "LAK bands of the doped cell in VASP (72 atoms): 1,631 s on 32 vCPUs (Intel Xeon).", "LAK bands of the undoped cell in VASP (72 atoms): 1,071 s on 32 vCPUs (Intel Xeon).", "HSE06 bands of the doped cell in VASP (72 atoms): 12,081 s on 32 vCPUs (Intel Xeon).", "HSE06 bands of the undoped cell in VASP (72 atoms): 6,934 s on 32 vCPUs (AMD EPYC)."]}